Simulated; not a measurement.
{"formula": "Ba2Zn4InSi3", "space_group": "P-4m2", "property": "plasma frequency and Fermi velocity", "method": {"name": "r²SCAN", "program": "The DFT code and BoltzTraP2 26.3.1", "known_error": "In our tests on 28 metals, its plasma frequencies missed the measured ones by 13% in the median and were mostly too high, most of all in the magnets Fe and FeSn, at 1.7 and 2.6 times the measured."}, "notes": ["BoltzTraP2 interpolated the bands from 616 irreducible k-points. The sums over the Fermi surface are at 300 K, without spin–orbit coupling. The plasma frequency is Drude's, unscreened. All electrons are taken to have one mean free path λ, which isn't calculated. Correlations that make electrons heavier are left out."], "structure": {"cell": {"a": 4.463, "c": 10.848}, "sites": [["Ba", "2g", 0, 0.5, 0.2368], ["Zn", "1a", 0, 0, 0], ["Zn", "1b", 0.5, 0.5, 0], ["Zn", "2g", 0, 0.5, 0.6436], ["In", "1c", 0.5, 0.5, 0.5], ["Si", "1d", 0, 0, 0.5], ["Si", "2g", 0, 0.5, 0.8759]], "relaxed_in": "r²SCAN", "starting_structure": "a calculated one from the Alexandria database"}, "values": {"plasma_frequency_eV": 3.89, "rms_fermi_velocity_1e5_m_per_s": 7.74, "resistivity_times_mean_free_path_1e-16_ohm_m2": 28.9, "lowest_plasma_frequency_eV": 1.26, "highest_plasma_frequency_eV": 4.68, "resistivity_times_mean_free_path_along_best_axis_1e-16_ohm_m2": 20.5, "resistivity_times_mean_free_path_along_worst_axis_1e-16_ohm_m2": 156}, "ground_state": {"method": "r²SCAN", "program": "dft", "energy_above_hull_meV_per_atom": 42, "magnetic_order": "none"}, "notes_on_the_results": {"notes": ["The plasma frequency is 4.68 eV in the ab plane and 1.26 along c, with a root mean square of 3.89. On their own k-mesh, these sums have 0.21 states per eV and atom at the Fermi level.", "The resistivity times λ is 20.5 × 10⁻¹⁶ Ω m² in the ab plane and 156 along c, with a harmonic mean of 28.9."]}, "run_times": {"this_property": ["r²SCAN single point with band energies (10 atoms, 196 k-points, bands at 50 k-points): 16 s on 4 vCPUs (AMD EPYC).", "r²SCAN single point with band energies, 6 runs (10 atoms, 196 k-points): from 11 s (bands at 105 k-points) to 23 s (bands at 616 k-points) on 16 vCPUs (AMD EPYC), summing to 89 s.", "BoltzTraP2, band interpolation and Boltzmann transport, 4 runs (10 atoms, 5 bands): from 7 s (50 irreducible k-points) to 11 s (616 irreducible k-points) on 4 vCPUs (AMD EPYC), summing to 33 s.", "Together these used 27 vCPU-minutes."]}}